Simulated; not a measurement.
{"formula": "C2H10CeCl3O3", "space_group": "P-1", "property": "Bader charges", "method": {"name": "r²SCAN+rVV10, with Bader's analysis of the density", "program": "our DFT code", "known_error": "In our tests on over 100 crystals, our DFT code's and VASP's mean charges of an element differed by 0.01 e in the median, and by about 0.3 e at most, in perchlorates, where our DFT code's match a calculation with all the electrons."}, "notes": ["Sites are numbered by element in the order of the structure's list, and are given only where an element's atoms differ by 0.05 e or more.", "A Bader charge is not an oxidation state: in a salt it's usually smaller, and in an alloy it also counts how the atoms share the space.", "Our own script averages the atoms' charges, and gives any maximum of the density on a bond between two like atoms of a non-metal or metalloid to those atoms.", "The remaining notes are on the crystal's structure and ground state.", "r²SCAN leaves the 4f electron of trivalent Ce at the Fermi level, which can make an insulator a metal. A partly filled 4f shell has several states in r²SCAN, and a calculation can end in one that is up to 0.1 eV per atom above the lowest.", "r²SCAN+rVV10 can choose the wrong magnetic order, or give one to a crystal that really has none."], "caution": "The crystal's structure or ground state is in some doubt; see the notes after the results.", "structure": {"cell": {"a": 6.718, "b": 8.518, "c": 8.918, "alpha": 106.4, "beta": 109.27, "gamma": 99.84}, "sites": [["Ce", "2i", 0.0123, 0.2873, 0.1063], ["H", "2i", 0.0556, 0.9793, 0.3446], ["H", "2i", 0.1212, 0.8195, 0.5678], ["H", "2i", 0.2934, 0.5997, 0.7276], ["H", "2i", 0.2857, 0.6904, 0.5139], ["H", "2i", 0.2585, 0.1134, 0.5519], ["H", "2i", 0.3328, 0.3144, 0.4526], ["H", "2i", 0.3388, 0.0133, 0.3848], ["H", "2i", 0.4058, 0.8762, 0.7061], ["H", "2i", 0.4051, 0.6907, 0.1558], ["H", "2i", 0.4952, 0.8233, 0.0843], ["C", "2i", 0.2178, 0.0724, 0.415], ["C", "2i", 0.2573, 0.7709, 0.6192], ["O", "2i", 0.1929, 0.6698, 0.7092], ["O", "2i", 0.2122, 0.2168, 0.3629], ["O", "2i", 0.37, 0.7777, 0.1079], ["Cl", "2i", 0.0657, 0.384, 0.838], ["Cl", "2i", 0.2358, 0.0593, 0.9715], ["Cl", "2i", 0.4491, 0.5153, 0.2868]], "relaxed_in": "r²SCAN+rVV10", "starting_structure": "a measured one from the Crystallography Open Database"}, "values": {"mean_charges_e": {"Ce": 2.19, "H": 0.28, "C": 0.44, "O": -1.21, "Cl": -0.73}, "charges_of_unlike_sites_e": {"H1": 0.07, "H2": 0.05, "H3": 0.62, "H4": 0.05, "H5": 0.04, "H6": 0.61, "H7": 0.04, "H8": 0.05, "H9": 0.62, "H10": 0.62, "O1": -1.2, "O2": -1.2, "O3": -1.25}, "mean_basin_volumes_Å3": {"Ce": 18.4, "H": 4.6, "C": 9.1, "O": 15.8, "Cl": 30.1}}, "ground_state": {"method": "r²SCAN+rVV10", "program": "our DFT code", "energy_above_hull_meV_per_atom": 81, "magnetic_order": "ferromagnetic", "kind_of_order_is_decided_in_this_method": false}, "notes_on_the_results": {"notes": ["The remaining notes are on the crystal's structure and ground state.", "The magnetic order is undecided, since the lowest states are too close to rank with confidence.", "Beside the open 4f shell of trivalent Ce, the gap in r²SCAN+rVV10 usually opens at the 4f levels, and one of this size was typically a third of HSE06's in our tests."]}, "run_times": {"this_property": ["Our DFT code, r²SCAN+rVV10 single point with Bader charges (38 atoms, 96 k-points, spin-polarised): 2.8 min on 16 vCPUs (AMD EPYC)."]}}